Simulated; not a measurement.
{"formula": "Hf2NbMn9", "space_group": "R-3m", "property": "orbital make-up of the electronic states", "method": {"name": "r²SCAN, with Löwdin's projections of the states", "program": "our DFT code", "known_error": "In our tests on 61 crystals, our DFT code and VASP agreed within 0.05 eV on a centre and 1 point on a share nine times in ten, but another choice of orbitals often changes a share by 10 to 60% of itself, and typically moves a centre by 0.1 eV, or by 0.3 for an early metal's d and 0.7 for a metal's p."}, "notes": ["Our DFT code projects the states on free atoms' orbitals, made orthogonal by Löwdin's method, and our own script averages over energy, so counts and shares are approximate.", "A shell's centre is the mean energy of the middle 80% of its filled states, over all its element's atoms, and its marks are the means around their 10% and 90% points. Its count includes its share of the bonds, so a formally empty shell has one too.", "Energies are from the Fermi level, and states are counted down to −12 eV, or −17 for Hf 5d and Nb 4d. A shell may have gaps between its marks, so its centre is a mean and needn't be a level. Weight in a distant band can pull a mark far out, and the centre too.", "Densities of states are of both spins, and are converged to about 5%, except beside narrow peaks and in dips. Those at the Fermi level are averaged over about 0.1 eV, so beside a steep edge they take in its tail.", "The rest of the states lies in shells that aren't named, such as most elements' outer s, or in no orbital, as between the atoms. Most metals' empty p shells aren't projected on, so their neighbours' counts and shares take in part of that weight.", "These states are calculated without spin–orbit coupling, which would split Hf 5d.", "The remaining notes are on the crystal's structure and ground state.", "r²SCAN can give a metal moments that are too large, or that the real one lacks, and can choose the wrong order.", "r²SCAN's large moments on Mn made several metals' volumes over 5% too large in our tests."], "caution": "The crystal's structure or ground state is in some doubt; see the notes after the results.", "values": {"filled_shells": {"Hf 5d": {"electrons_per_atom": 3.3, "centre_eV": -2.02, "lower_mark_eV": -4.4, "upper_mark_eV": -0.4}, "Nb 4d": {"electrons_per_atom": 4.4, "centre_eV": -1.76, "lower_mark_eV": -4.3, "upper_mark_eV": -0.4}, "Mn 3d": {"electrons_per_atom": 5.7, "centre_eV": -2.94, "lower_mark_eV": -4.3, "upper_mark_eV": -0.9}}, "states_at_the_fermi_level_per_eV_per_atom": 0.72, "mean_states_per_eV_per_atom_in_ranges_from_the_fermi_level": {"−1.5 to 0 eV": 0.95, "−0.3 to 0 eV": 0.77, "0 to 0.3 eV": 0.68, "0 to 1.5 eV": 1.17}, "shares_at_the_fermi_level_percent": {"Mn 3d": 57, "Nb 4d": 16, "Hf 5d": 14, "the rest": 13}, "states_at_the_fermi_level_per_eV_per_atom_of_its_element": {"Hf 5d": 0.63, "Nb 4d": 1.36, "Mn 3d": 0.55}}, "structure": {"cell": {"a": 5.112, "c": 24.2}, "sites": [["Hf", "6c", 0, 0, 0.1389], ["Nb", "3a", 0, 0, 0], ["Mn", "3b", 0, 0, 0.5], ["Mn", "6c", 0, 0, 0.3362], ["Mn", "18h", 0.1619, 0.8381, 0.249]], "relaxed_in": "r²SCAN", "starting_structure": "a calculated one from the Alexandria database"}, "ground_state": {"method": "r²SCAN", "program": "our DFT code", "energy_above_hull_meV_per_atom": 118, "magnetic_order": "antiferromagnetic"}, "notes_on_the_results": {"notes": ["Within 1.5 eV of the Fermi level the density of states, per eV and atom and averaged over about 0.1 eV, is highest (1.52) at +0.65 eV. Within 1.5 eV of the Fermi level it is lowest (0.63) at +0.25 eV.", "The remaining notes are on the crystal's structure and ground state.", "In its magnetic order, a distortion strains the crystal by up to 1.9% and shifts atoms by up to 0.08 Å, which is averaged out in the structure that is given."]}, "run_times": {"this_property": ["Our DFT code, r²SCAN single point with density of states (24 atoms, 196 k-points, 1,568-point k-mesh for the density of states, spin-polarised): 7.8 min on 16 vCPUs (Intel Xeon)."]}}